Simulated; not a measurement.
{"formula": "K2AgBi", "space_group": "Cmcm", "property": "Bader charges", "method": {"name": "r²SCAN+rVV10, with Bader's analysis of the density", "program": "our DFT code", "known_error": "In our tests on over 100 crystals, our DFT code's and VASP's mean charges of an element differed by 0.01 e in the median, and by about 0.3 e at most, in perchlorates, where our DFT code's match a calculation with all the electrons."}, "notes": ["A Bader charge is not an oxidation state: in a salt it's usually smaller, and in an alloy it also counts how the atoms share the space.", "Our own script averages the atoms' charges, and gives any maximum of the density on a bond between two like atoms of a non-metal or metalloid to those atoms.", "The values leave out spin–orbit coupling.", "The remaining notes are on the crystal's structure and ground state.", "The gap in r²SCAN+rVV10 is typically 20 to 30% too narrow, by our tests.", "With spin–orbit coupling a gap in r²SCAN+rVV10 is usually too narrow, so it needn't be nearer the real one than the gap without."], "values": {"mean_charges_e": {"K": 0.74, "Ag": -0.35, "Bi": -1.12}, "mean_basin_volumes_Å3": {"K": 24.6, "Ag": 35.5, "Bi": 54.2}}, "structure": {"cell": {"a": 10.543, "b": 8.387, "c": 6.286}, "sites": [["K", "8g", 0.1732, 0.3486, 0.25], ["Ag", "4a", 0, 0, 0], ["Bi", "4c", 0, 0.7271, 0.25]], "relaxed_in": "r²SCAN+rVV10", "starting_structure": "a measured one from the Crystallography Open Database"}, "ground_state": {"method": "r²SCAN+rVV10", "program": "our DFT code", "energy_above_hull_meV_per_atom": 0, "magnetic_order": "none"}, "notes_on_the_results": {"notes": ["The remaining notes are on the crystal's structure and ground state.", "The crystal's relaxation began in space group C222_1 with 8 atoms in the primitive cell, and ended within 0.03 Å of the higher symmetry of space group Cmcm."]}, "run_times": {"this_property": ["Our DFT code, r²SCAN+rVV10 single point with Bader charges (8 atoms, 144 k-points): 23 s on 4 vCPUs (AMD EPYC)."]}}